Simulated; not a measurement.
{"material": "amorphous SiO₂/largely crystalline HfO₂ with an oxide layer of 75% Ta and 25% In", "family": "dipole layers between amorphous silica and largely crystalline hafnia", "design": {"dopant": "In", "codopant": "Ta", "share": 75}, "added_cations_1e14_per_cm2": {"In": 1.81, "Ta": 5.44}, "method": "Learned potentials made this structure. NEP89 quenched the two films, and PET-MAD relaxed them, and then, with every mass set to 25 u, melted the middle of the stack at 5000 K, held it at 3200 K for 4.5 ps, cooled it to 1400 K in 9 ps and then to 100 K, and relaxed it. r²SCAN at 500 eV (PAW, Γ point, dipole correction) then relaxed it for up to 12 steps, towards 0.12 eV/Å. Atoms tagged 0 stayed where the potentials put them, and those tagged 2 moved as one body. The undoped stacks' and crystalline oxides' values were calculated beforehand in the DFT code, with the same PAW files. A threshold shift is the vacuum step of a blank, which is the same stack with a layer of HfO₂, less this stack's.", "check_against_measurements": "This method missed its check: for six elements, differences between mean shifts were 0.32 V off, where 0.25 was allowed and predicting no change gives 0.44. That supports a large change's direction, and not its size. The other quantities are unchecked. No measured shift was compared for In.", "limits": "There is no silicon channel, gate metal or fixed charge, and the layer was put at the interface by hand. The potentials have no explicit long-range electrostatics. PET-MAD's energies favour large dipoles more than r²SCAN's do, so it probably exaggerates differences between layers. The slab's free faces can set its gap. The melt's height is fixed by an assumed volume for each oxide, which the added thickness mostly repeats.", "note": "This is one small glass. Its step scatters from glass to glass by 0.6 to 1.2 V, depending on the layer, so only the mean of many is a prediction. A state's shares are as the DFT code divides it among the atoms, and another division would give other shares.", "zero_of_the_shifts": "The blank only adds HfO₂ to HfO₂, which should shift nothing, yet its vacuum step lies 0.26 ± 0.05 V from that of the stack with no layer, for an unknown cause. So the zero of these shifts is unsure by about that much, and those from the blank were mostly more negative than the measured ones. This layer's mean shift is negative from the blank and positive from the stack with no layer, so the calculation doesn't show which way it moves a threshold.", "threshold_shift_of_all_cells_V": {"mean": -0.148, "standard_error": 0.063, "cells": 125, "mean_from_the_stack_with_no_layer": 0.108}, "r2SCAN": {"vacuum_step_hafnia_less_silica_eV": -1.119, "slab_gap_eV": 3.785, "highest_filled_state_shares": {"O": 0.95, "Si": 0.0, "Hf": 0.04, "Ta": 0.0, "In": 0.0}, "lowest_empty_state_shares": {"O": 0.4, "Si": 0.01, "Hf": 0.06, "Ta": 0.4, "In": 0.12}, "threshold_shift_V": -0.571, "largest_force_left_eV_per_angstrom": 0.113, "dopants": {"In": {"effective_coordination_number": 4.31, "oxygen_bond_angstrom": 2.113, "share_of_its_oxygens_on_Si": 0.33, "share_of_its_oxygens_on_Hf": 0.78}, "Ta": {"effective_coordination_number": 4.87, "oxygen_bond_angstrom": 1.934, "share_of_its_oxygens_on_Si": 0.17, "share_of_its_oxygens_on_Hf": 0.61}}, "Si_O_Si_bridges": 44, "oxygens_on_one_Si": 8, "O_O_bonds": 0}, "structure_from_the_learned_potentials": {"cell_angstrom": [10.5, 10.5, 30.0], "elements": "O O O O O O O O O Si O O Si Si O Si Si Si O O O O O O O Si O O O O O Si O O O O O O O O O O Si Si Si O Si O O O Si O O O Si Si O O Si Si Si O Si O Si Si O O Si O Si Si O Hf O O O O O O O Hf Hf O O O Hf Hf O Hf O O O Hf Hf O Hf O O O Hf O O O O O O Hf O O O O Hf O O Hf O Hf Hf O O O O Hf O Hf O O O O O Hf O Hf Hf O Hf Hf O Hf O Hf O O O O Ta O O O In O In Ta O O Ta O O O O Ta Ta O O Ta O O O O", "tags": "10010001001010111010110111011000110111100011001000000010111011111011000022212112122111212112221111111212121121222111112212211211122222122122212211111111111111111111111111", "positions_angstrom": [[3.781, 1.878, 10.141], [7.977, 2.748, 7.092], [0.426, 9.484, 7.675], [2.539, 10.033, 10.228], [2.584, 2.646, 5.965], [4.185, 0.449, 6.426], [9.515, 9.741, 5.488], [1.599, 5.398, 10.07], [2.039, 4.202, 7.991], [7.746, 1.691, 8.288], [0.439, 10.231, 12.276], [6.371, 1.012, 7.831], [2.41, 1.079, 9.723], [0.568, 9.525, 6.048], [5.292, 5.442, 11.308], [5.476, 5.654, 9.726], [1.751, 6.126, 11.49], [9.56, 9.828, 8.462], [6.908, 9.69, 10.171], [1.297, 8.131, 5.551], [8.626, 6.122, 10.371], [5.636, 0.906, 11.699], [8.597, 4.931, 5.851], [9.14, 8.19, 12.074], [7.438, 1.862, 9.914], [4.244, 1.834, 11.706], [0.085, 3.268, 6.463], [8.428, 5.798, 13.007], [6.094, 7.151, 9.557], [8.351, 9.051, 7.707], [9.152, 0.88, 8.292], [5.559, 10.349, 7.084], [4.516, 3.254, 12.345], [0.259, 6.109, 12.098], [2.138, 6.81, 7.727], [1.222, 1.675, 10.721], [9.801, 9.493, 10.0], [3.91, 0.479, 16.143], [2.863, 5.378, 12.389], [9.245, 4.48, 8.435], [2.243, 1.184, 8.117], [7.773, 6.522, 7.802], [9.221, 6.586, 11.808], [3.071, 8.919, 11.295], [9.147, 3.828, 6.926], [1.614, 5.299, 5.668], [5.445, 1.031, 15.875], [8.038, 7.598, 5.465], [1.598, 0.23, 5.715], [6.657, 4.666, 9.062], [1.607, 3.85, 6.473], [4.051, 5.562, 8.985], [10.165, 6.702, 6.831], [6.602, 9.758, 5.944], [7.074, 0.628, 10.922], [1.216, 6.734, 6.392], [2.97, 1.179, 12.523], [3.136, 9.14, 12.881], [5.716, 8.702, 9.696], [2.69, 1.112, 6.548], [4.416, 4.856, 12.542], [2.17, 7.617, 11.048], [9.562, 9.684, 11.591], [4.633, 8.719, 10.89], [1.316, 1.131, 12.292], [8.066, 5.465, 8.982], [8.147, 2.222, 17.352], [8.359, 0.285, 11.882], [8.619, 6.443, 6.429], [5.19, 9.317, 8.316], [2.451, 5.576, 8.739], [8.099, 9.102, 6.095], [5.524, 3.98, 22.717], [4.054, 7.481, 24.105], [2.758, 2.234, 24.48], [1.624, 5.938, 20.766], [5.201, 9.23, 24.53], [6.884, 5.685, 20.847], [0.69, 1.929, 13.564], [8.053, 3.982, 22.527], [4.676, 3.948, 18.976], [6.64, 5.73, 23.008], [1.39, 2.234, 23.005], [9.519, 2.301, 20.629], [4.196, 8.315, 16.645], [8.51, 3.437, 15.021], [1.391, 9.232, 23.002], [7.178, 3.97, 16.707], [10.452, 2.23, 24.531], [2.965, 0.355, 20.4], [5.555, 1.016, 14.278], [2.759, 9.235, 24.477], [2.757, 5.736, 24.479], [4.054, 0.48, 24.107], [8.326, 3.984, 20.379], [4.558, 7.485, 19.002], [3.224, 3.858, 20.398], [4.121, 5.714, 20.611], [1.818, 3.956, 18.982], [9.419, 5.675, 20.638], [5.74, 9.097, 19.406], [2.804, 7.482, 22.52], [1.572, 9.248, 20.871], [5.199, 5.73, 24.53], [9.57, 9.289, 17.421], [8.008, 5.733, 24.484], [6.956, 2.281, 20.775], [5.652, 5.744, 19.15], [0.274, 3.983, 22.718], [2.087, 8.392, 18.626], [0.275, 7.483, 22.717], [10.452, 9.232, 24.53], [9.305, 7.482, 24.11], [9.78, 3.982, 18.804], [6.637, 10.489, 16.408], [4.86, 6.644, 15.389], [7.186, 4.26, 18.683], [0.444, 5.575, 19.158], [4.053, 3.98, 24.108], [8.054, 0.482, 22.526], [4.289, 10.453, 18.669], [8.01, 2.234, 24.485], [8.055, 7.481, 22.526], [0.478, 2.328, 19.036], [4.165, 1.983, 20.457], [6.641, 2.232, 23.01], [4.231, 9.211, 20.836], [6.991, 9.239, 20.957], [2.838, 6.598, 15.102], [2.804, 0.482, 22.521], [5.526, 0.482, 22.718], [9.306, 0.481, 24.109], [0.275, 0.482, 22.714], [1.389, 5.734, 23.004], [3.044, 7.532, 20.411], [5.2, 2.231, 24.535], [6.642, 9.232, 23.007], [8.323, 0.64, 20.471], [5.528, 7.481, 22.717], [9.304, 3.981, 24.112], [8.009, 9.234, 24.483], [8.437, 7.473, 20.441], [2.801, 3.982, 22.524], [10.451, 5.732, 24.532], [5.703, 5.531, 16.89], [9.239, 0.775, 15.411], [0.229, 9.337, 18.977], [1.6, 9.12, 16.119], [0.545, 2.321, 16.812], [0.987, 6.189, 17.28], [5.667, 2.103, 18.977], [7.084, 7.537, 18.975], [4.919, 9.698, 13.644], [1.307, 7.259, 15.84], [9.453, 9.373, 20.481], [10.148, 7.488, 19.164], [3.116, 9.62, 17.241], [8.264, 5.651, 16.174], [5.737, 8.019, 14.354], [10.312, 7.006, 14.76], [5.008, 5.237, 13.972], [9.269, 5.366, 14.662], [8.406, 0.392, 17.054], [5.646, 2.441, 16.687], [1.66, 2.106, 20.786], [10.256, 2.445, 15.175], [1.663, 0.383, 18.686], [6.994, 0.315, 18.909], [9.654, 0.682, 18.793], [0.322, 4.314, 14.798]]}, "structure_after_r2SCAN": {"cell_angstrom": [10.5, 10.5, 30.0], "elements": "O O O O O O O O O Si O O Si Si O Si Si Si O O O O O O O Si O O O O O Si O O O O O O O O O O Si Si Si O Si O O O Si O O O Si Si O O Si Si Si O Si O Si Si O O Si O Si Si O Hf O O O O O O O Hf Hf O O O Hf Hf O Hf O O O Hf Hf O Hf O O O Hf O O O O O O Hf O O O O Hf O O Hf O Hf Hf O O O O Hf O Hf O O O O O Hf O Hf Hf O Hf Hf O Hf O Hf O O O O Ta O O O In O In Ta O O Ta O O O O Ta Ta O O Ta O O O O", "tags": "10010001001010111010110111011000110111100011001000000010111011111011000022212112122111212112221111111212121121222111112212211211122222122122212211111111111111111111111111", "positions_angstrom": [[3.731, 1.984, 10.15], [7.977, 2.748, 7.092], [0.426, 9.484, 7.675], [2.553, 10.105, 10.246], [2.584, 2.646, 5.965], [4.185, 0.449, 6.426], [9.515, 9.741, 5.488], [1.567, 5.503, 10.053], [2.039, 4.202, 7.991], [7.746, 1.691, 8.288], [0.401, 10.323, 12.28], [6.371, 1.012, 7.831], [2.392, 1.137, 9.724], [0.568, 9.525, 6.048], [5.286, 5.492, 11.3], [5.478, 5.669, 9.717], [1.694, 6.203, 11.491], [9.56, 9.828, 8.462], [6.855, 9.702, 10.205], [1.297, 8.131, 5.551], [8.618, 6.162, 10.347], [5.573, 0.956, 11.667], [8.597, 4.931, 5.851], [9.116, 8.257, 12.053], [7.418, 1.875, 9.902], [4.197, 1.929, 11.715], [0.085, 3.268, 6.463], [8.323, 5.93, 12.97], [6.099, 7.16, 9.534], [8.351, 9.051, 7.707], [9.152, 0.88, 8.292], [5.559, 10.349, 7.084], [4.498, 3.342, 12.363], [0.196, 6.137, 12.09], [2.138, 6.81, 7.727], [1.17, 1.728, 10.673], [9.798, 9.531, 10.005], [3.775, 0.799, 16.043], [2.825, 5.44, 12.347], [9.245, 4.48, 8.435], [2.243, 1.184, 8.117], [7.773, 6.522, 7.802], [9.175, 6.657, 11.784], [3.049, 8.984, 11.318], [9.147, 3.828, 6.926], [1.614, 5.299, 5.668], [5.313, 1.33, 15.78], [8.038, 7.598, 5.465], [1.598, 0.23, 5.715], [6.657, 4.666, 9.062], [1.607, 3.85, 6.473], [4.051, 5.562, 8.985], [10.165, 6.702, 6.831], [6.602, 9.758, 5.944], [7.027, 0.657, 10.917], [1.216, 6.734, 6.392], [2.898, 1.308, 12.521], [3.176, 9.28, 12.886], [5.687, 8.699, 9.702], [2.69, 1.112, 6.548], [4.378, 4.947, 12.529], [2.06, 7.73, 11.147], [9.535, 9.753, 11.587], [4.568, 8.655, 10.851], [1.253, 1.241, 12.261], [8.066, 5.465, 8.982], [8.023, 2.485, 17.278], [8.318, 0.334, 11.874], [8.619, 6.443, 6.429], [5.19, 9.317, 8.316], [2.451, 5.576, 8.739], [8.099, 9.102, 6.095], [5.37, 4.269, 22.603], [3.9, 7.769, 23.99], [2.604, 2.522, 24.365], [1.488, 6.221, 20.636], [5.046, 9.519, 24.416], [6.752, 5.988, 20.732], [0.584, 2.102, 13.464], [7.899, 4.27, 22.413], [4.526, 4.219, 18.875], [6.486, 6.019, 22.894], [1.236, 2.522, 22.89], [9.369, 2.584, 20.521], [4.051, 8.619, 16.51], [8.42, 3.679, 14.95], [1.237, 9.521, 22.888], [7.072, 4.231, 16.631], [10.298, 2.519, 24.417], [2.818, 0.65, 20.292], [5.461, 1.272, 14.188], [2.605, 9.524, 24.363], [2.603, 6.025, 24.364], [3.9, 0.769, 23.993], [8.193, 4.274, 20.279], [4.41, 7.763, 18.881], [3.066, 4.158, 20.287], [3.986, 5.999, 20.501], [1.668, 4.233, 18.868], [9.287, 5.957, 20.532], [5.595, 9.375, 19.285], [2.65, 7.771, 22.406], [1.418, 9.54, 20.751], [5.045, 6.018, 24.416], [9.452, 9.579, 17.305], [7.854, 6.022, 24.37], [6.806, 2.565, 20.663], [5.507, 6.022, 19.043], [0.12, 4.271, 22.604], [1.956, 8.691, 18.508], [0.121, 7.771, 22.603], [10.298, 9.521, 24.416], [9.151, 7.77, 23.996], [9.634, 4.265, 18.685], [6.48, 10.774, 16.332], [4.735, 6.874, 15.322], [7.042, 4.534, 18.595], [0.296, 5.855, 19.041], [3.899, 4.268, 23.994], [7.9, 0.77, 22.411], [4.145, 10.759, 18.56], [7.856, 2.522, 24.371], [7.901, 7.769, 22.412], [0.33, 2.61, 18.931], [4.011, 2.278, 20.369], [6.487, 2.521, 22.896], [4.082, 9.499, 20.709], [6.834, 9.51, 20.838], [2.717, 6.862, 14.992], [2.65, 0.771, 22.407], [5.372, 0.771, 22.604], [9.152, 0.769, 23.994], [0.121, 0.77, 22.6], [1.235, 6.022, 22.89], [2.904, 7.82, 20.291], [5.046, 2.52, 24.42], [6.488, 9.52, 22.893], [8.178, 0.922, 20.371], [5.374, 7.77, 22.602], [9.15, 4.27, 23.997], [7.855, 9.523, 24.368], [8.284, 7.747, 20.33], [2.647, 4.271, 22.409], [10.297, 6.021, 24.418], [5.579, 5.799, 16.818], [9.064, 1.043, 15.3], [0.08, 9.618, 18.898], [1.472, 9.427, 15.985], [0.421, 2.522, 16.721], [0.886, 6.484, 17.183], [5.514, 2.373, 18.883], [6.948, 7.826, 18.852], [4.949, 9.888, 13.638], [1.203, 7.551, 15.74], [9.303, 9.652, 20.394], [9.993, 7.772, 19.054], [2.97, 9.928, 17.116], [8.174, 5.896, 16.128], [5.733, 8.192, 14.333], [10.213, 7.246, 14.67], [4.926, 5.42, 13.951], [9.192, 5.586, 14.626], [8.27, 0.656, 16.953], [5.518, 2.746, 16.57], [1.508, 2.387, 20.672], [10.166, 2.664, 15.074], [1.517, 0.666, 18.577], [6.852, 0.588, 18.813], [9.51, 0.946, 18.706], [0.246, 4.528, 14.761]]}, "run_times": ["melt and quench of 2 cells with the learned potential PET-MAD, 64 runs (170 atoms): 2,376 to 5,275 s each on 4 vCPUs (AMD EPYC, Intel Xeon).", "r²SCAN relaxation, 128 runs (170 atoms): 103 to 959 s each on 16 vCPUs (AMD EPYC, Intel Xeon).", "HSE06 single point, 4 runs (170 atoms): 453 to 756 s each on 16 vCPUs (AMD EPYC, Intel Xeon)."]}